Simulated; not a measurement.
{"title": "SiH₃CH₃(g) → SiH₂CH₃* + H*, at the two atoms of one dimer (bare Si and bare Si) on Si(001)-2×1, with one Sn atom in the nearest like top site that isn't bonded to the site", "sort": "dissociative adsorption", "process": "epitaxy on Si from the vapour, or its doping, pretreatment or contamination", "equation": "SiH₃CH₃(g) → SiH₂CH₃* + H*", "surface": "Si(001)-2×1, with one Sn atom in the nearest like top site that isn't bonded to the site: rows of dimers, eight to a cell. It is clean. The site is the two atoms of one dimer (Si and Si), which are bare. In the equation, * marks a group on the surface.", "molecules": ["methylsilane"], "series": [{"series": "dissociative adsorption, as a guest atom changes (reaction: SiH₃CH₃(g) → SiH₂CH₃* + H*; crystal: Si; face: (001)-2×1; cover of the other sites: none; at the two atoms of one dimer (bare Si and bare Si))", "what_changes": "a guest atom", "here": "with one Sn atom in the nearest like top site that isn't bonded to the site"}, {"series": "dissociative adsorption, as the reaction changes (crystal: Si; face: (001)-2×1; cover of the other sites: none; a guest atom: with one Sn atom in the nearest like top site that isn't bonded to the site; at the two atoms of one dimer (bare Si and bare Si))", "what_changes": "the reaction", "here": "SiH₃CH₃(g) → SiH₂CH₃* + H*"}], "method": {"slab": "The slab has 7 atomic layers, and was built at the bulk's r²SCAN+rVV10 lattice constants. Its lowest two layers are held, as is the underside's ending of H. The top's reconstruction and cover were chosen, and weren't tested against others. For this record DFT relaxed all but the 64 held atoms of the slab's 144 (SnSi₁₁₁H₃₂), in a periodic cell of 15.37 by 15.37 Å at 90° (2.36 nm²) that is 27.5 Å high.", "dft": "Plane-wave PAW DFT in our DFT code, with a cutoff of 510 eV (around which the plane waves fade out), the single k-point (0.25, 0.25), Gaussian smearing of 0.02 eV and a dipole correction. Each gas is one molecule in a box, at the same cutoff. Structures were converged on r²SCAN+rVV10's own forces, to 0.03 eV/Å unless a doubt says otherwise, by our optimiser, in which a learned potential only chooses the next point. Each energy is then a single point with a search for lower electronic states, magnetic ones included. The values in HSE06-D3(BJ), rev-vdW-DF2 and RPBE are such single points on r²SCAN+rVV10's structures, and not those methods' own minima or saddles. RPBE has no dispersion term, so can put a state that dispersion binds, as it does a large adsorbed molecule, far too high.", "search": "Paths were searched with the potential PET-MAD (PET-MAD-S 1.6, learned from r²SCAN without spin), with D3(BJ) added. From 2 choices of reacting atoms it relaxed 220 poses with the bonds half made, tried to climb from 39 of them to saddles, and drove the bonds from 20 other starts, and found 11 paths, repeats included. Some of those tries were on this slab with its other bare atoms of group IV capped by H, since the potential can let them catch the fragments. A saddle from there was only a first guess on the bare slab. 3 of the lowest paths were then tried in DFT. The record gives one that runs downhill from the gas if there is one, and otherwise the lowest, preferring those without side reactions. Each saddle has a negative curvature in DFT, and was followed down on both sides. A lower path, or another reaction altogether, may exist. Any barrier between the gas and the path's start wasn't searched for in DFT.", "zero_point_terms": "They are harmonic, from the vibrations of 14 atoms at and around the reacting bonds, with all the others held. Each is for r²SCAN+rVV10's own states, and needn't suit a method whose value is between others. ", "warnings": "The optimiser's points go through the program's interface for dynamics, which can warn of a trajectory's energy whenever the search jumps to an unrelated structure. A real change of electronic state at a given structure shows against its single point, and is then listed as a doubt."}, "known_errors": ["This sort of step missed our check against measurements. Against 3 measured activation energies of hydrides' and HCl's sticking on Si(001) and Ge(001), with zero-point terms added and the lowest of our mechanisms for each, r²SCAN+rVV10 was off by 0.33 eV on average (98% of their mean size), and too low in each. On the same structures the error was 0.26 eV (77%) in HSE06-D3(BJ), 0.21 eV (62%) in rev-vdW-DF2, 0.19 eV (57%) in RPBE. An apparent activation energy of sticking is only a rough measure of the saddle's energy from the gas.", "In 94 random steps of this kind, a second search with two to four times the tries found a path more than 0.1 eV lower, or one with no barrier, in 6, where barriers averaged 1.0 eV. Six slower ones hadn't ended, and neither search can find a mechanism that wasn't among its routes.", "On our structures, mostly of non-metals, VASP's single points repeated 133 of r²SCAN+rVV10's barriers to 0.008 eV on average (1% of their mean size), and 159 reaction energies to 0.012 eV (1%). A finer k-mesh moved such values by under 0.01 eV on average (under 1%), and by 0.17 eV at most.", "Energies are electronic ones, extrapolated to no smearing, with no zero-point, thermal or entropy terms and no spin–orbit coupling. They hold for this slab and coverage, and the slab's size wasn't varied for this case."], "reacting_bonds": {"site_and_mechanism": "SiH₂CH₃ goes to a surface Si atom and H to the other", "bonds_to_form": ["Si145–Si12", "H150–Si11"], "bonds_to_break": ["Si145–H150"]}, "outcome": "One saddle was found on the path.", "values": [{"quantity": "barrier", "definition": "The energy of the saddle less that of the adsorbed complex. The path itself starts 0.13 eV above the latter, and no barrier between those two was calculated.", "eV": {"r²SCAN+rVV10": 0.39, "HSE06-D3(BJ)": 0.39, "rev-vdW-DF2": 0.44, "RPBE": 0.39}, "agreement": "The slab's 3 methods with dispersion span 0.05 eV, or 13% of r²SCAN+rVV10's value.", "zero_point_term_to_add_eV": {"r²SCAN+rVV10": -0.01}}, {"quantity": "saddle's energy from the gas", "definition": "The energy of the saddle less that of the reactants apart. It's negative where the saddle lies below the gas's level.", "eV": {"r²SCAN+rVV10": -0.27, "HSE06-D3(BJ)": -0.36, "rev-vdW-DF2": -0.14, "RPBE": 0.34}, "agreement": "The slab's 3 methods with dispersion agree on the sign, and span 0.22 eV, or 81% of r²SCAN+rVV10's value. RPBE, without dispersion, has the opposite sign to r²SCAN+rVV10.", "zero_point_term_to_add_eV": {"r²SCAN+rVV10": 0.01}}, {"quantity": "reverse barrier", "definition": "The energy of the saddle less that of the path's end.", "eV": {"r²SCAN+rVV10": 2.02, "HSE06-D3(BJ)": 2.01, "rev-vdW-DF2": 1.93, "RPBE": 1.94}, "agreement": "The slab's 3 methods with dispersion span 0.09 eV, or 4% of r²SCAN+rVV10's value.", "zero_point_term_to_add_eV": {"r²SCAN+rVV10": -0.03}}, {"quantity": "adsorption energy", "definition": "The energy of the adsorbed complex less that of the reactants apart. It's negative where the gas binds, before it reacts. Only places near the reacting sites were searched.", "eV": {"r²SCAN+rVV10": -0.66, "HSE06-D3(BJ)": -0.75, "rev-vdW-DF2": -0.58, "RPBE": -0.05}, "agreement": "The slab's 3 methods with dispersion agree on the sign, and span 0.17 eV, or 26% of r²SCAN+rVV10's value. RPBE, without dispersion, has the same sign as r²SCAN+rVV10.", "zero_point_term_to_add_eV": {"r²SCAN+rVV10": 0.02}}, {"quantity": "reaction energy", "definition": "The energy of the path's end less that of the reactants apart. It's negative where the step releases energy. The product is the minimum in which this path ends, and may not be the lowest.", "eV": {"r²SCAN+rVV10": -2.28, "HSE06-D3(BJ)": -2.37, "rev-vdW-DF2": -2.07, "RPBE": -1.6}, "agreement": "The slab's 3 methods with dispersion agree on the sign, and span 0.30 eV, or 13% of r²SCAN+rVV10's value. RPBE, without dispersion, has the same sign as r²SCAN+rVV10.", "zero_point_term_to_add_eV": {"r²SCAN+rVV10": 0.04}}], "rate_constants": {"about": "log₁₀ of rates in s⁻¹ over one saddle at one site, by harmonic transition-state theory. Each takes its method's energies, and r²SCAN+rVV10's quantum vibrations of the atoms that the zero-point terms cover, with those under 50 cm⁻¹ raised to that. The spread is that of the methods with dispersion. It isn't the whole error, since tunnelling, other paths, anharmonic motion and the other atoms' entropy are left out. None is given where a barrier is too low for the theory, or from a molecule that the method binds by under 3kT. They haven't been checked against measurements, and aren't rates of growth or etching.", "tables": [{"of": "From the gas over the saddle. It's for a free site and an ideal gas at 1 Torr, and holds while adsorbed molecules mostly desorb again. None is given where they would mostly fill the site.", "rates": [{"celsius": 400, "log10_per_second": {"r²SCAN+rVV10": 3.4, "HSE06-D3(BJ)": 4.0, "rev-vdW-DF2": 2.4, "RPBE": -1.2}, "spread_in_decades": 1.6}, {"celsius": 600, "log10_per_second": {"r²SCAN+rVV10": 3.1, "HSE06-D3(BJ)": 3.6, "rev-vdW-DF2": 2.3, "RPBE": -0.5}, "spread_in_decades": 1.3}, {"celsius": 800, "log10_per_second": {"r²SCAN+rVV10": 2.9, "HSE06-D3(BJ)": 3.4, "rev-vdW-DF2": 2.3, "RPBE": 0.1}, "spread_in_decades": 1.1}, {"celsius": 1000, "log10_per_second": {"r²SCAN+rVV10": 2.9, "HSE06-D3(BJ)": 3.2, "rev-vdW-DF2": 2.4, "RPBE": 0.4}, "spread_in_decades": 0.8}]}, {"of": "From the adsorbed complex over the saddle. The molecule can desorb instead, so this doesn't rank gases by how readily they react. ", "rates": [{"celsius": 400, "log10_per_second": {"r²SCAN+rVV10": 9.3, "HSE06-D3(BJ)": 9.3, "rev-vdW-DF2": 9.0, "RPBE": null}, "spread_in_decades": 0.3}, {"celsius": 600, "log10_per_second": {"r²SCAN+rVV10": 10.0, "HSE06-D3(BJ)": 10.0, "rev-vdW-DF2": 9.7, "RPBE": null}, "spread_in_decades": 0.3}, {"celsius": 800, "log10_per_second": {"r²SCAN+rVV10": 10.4, "HSE06-D3(BJ)": 10.4, "rev-vdW-DF2": 10.2, "RPBE": null}, "spread_in_decades": 0.2}, {"celsius": 1000, "log10_per_second": {"r²SCAN+rVV10": 10.7, "HSE06-D3(BJ)": 10.7, "rev-vdW-DF2": 10.5, "RPBE": null}, "spread_in_decades": 0.2}]}, {"of": "Backwards from the path's end over the saddle.", "rates": [{"celsius": 400, "log10_per_second": {"r²SCAN+rVV10": -2.3, "HSE06-D3(BJ)": -2.3, "rev-vdW-DF2": -1.6, "RPBE": -1.7}, "spread_in_decades": 0.7}, {"celsius": 600, "log10_per_second": {"r²SCAN+rVV10": 1.1, "HSE06-D3(BJ)": 1.1, "rev-vdW-DF2": 1.6, "RPBE": 1.6}, "spread_in_decades": 0.5}, {"celsius": 800, "log10_per_second": {"r²SCAN+rVV10": 3.3, "HSE06-D3(BJ)": 3.3, "rev-vdW-DF2": 3.7, "RPBE": 3.6}, "spread_in_decades": 0.4}, {"celsius": 1000, "log10_per_second": {"r²SCAN+rVV10": 4.7, "HSE06-D3(BJ)": 4.8, "rev-vdW-DF2": 5.1, "RPBE": 5.0}, "spread_in_decades": 0.4}]}]}, "notes": ["HSE06-D3(BJ)'s values are less sure, since the program warned of the surface before the step, the saddle, the path's end and the adsorbed complex (dispersion reference change)."], "states": {"about": "All of these are r²SCAN+rVV10's, unless a key names another method. An atom's number is its place in the cell, and a bonded neighbour is any atom within about 1.3 times the sum of the covalent radii, which at a saddle can be a mere contact. Energies count from the surface before the step, with any arriving gas far away. An imaginary wavenumber is from DFT's curvature along a direction that the optimiser's model gave, so its size is a lower limit. Stiff vibrations are the harmonic ones above 1300 cm⁻¹, of the atoms around the reacting bonds alone. Bader's charges are left out where their basins were doubtful, and on a slab with covalent bonds between like atoms, where their signs can mislead. Löwdin's are on another scale, and are too positive by the electrons that their orbitals miss, as their mean shows. A slab's gap and edges are those of the whole thin slab at its k-points, surface states and underside included, so they aren't the material's own. Those points omit Γ, so they can overstate even the slab's gap, and serve only to compare states. Where a molecule has no bound empty level, its LUMO is a state of its box. The dipole is the whole cell's, and is positive where its positive end is on top.", "in_order": [{"state": "the surface before the step", "is": "a minimum", "bonded_neighbours_Å": {"Si11": "Si23 2.31, Si27 2.31, Si12 2.34", "Si12": "Si11 2.34, Si28 2.38, Si24 2.39"}, "loewdin_charges_e": {"Si11": 0.24, "Si12": -0.13, "mean of all atoms": 0.04}, "gap_eV": {"r²SCAN+rVV10": 0.61, "HSE06-D3(BJ)": 0.98}, "band_edges_from_the_vacuum_eV": {"r²SCAN+rVV10": {"highest_filled": -5.31, "lowest_empty": -4.7}, "HSE06-D3(BJ)": {"highest_filled": -5.47, "lowest_empty": -4.48}}, "dipole_e_Å": -0.27}, {"state": "the arriving gas", "is": "a molecule of SiCH₆", "lengths_Å": {"Si145–H150": 1.48}, "stiff_vibrations_per_cm": [1457, 1458, 2216, 2217, 2221, 3039, 3117, 3118], "bonded_neighbours_Å": {"Si145": "H152 1.48, H151 1.48, H150 1.48, C146 1.87", "H150": "Si145 1.48"}, "loewdin_charges_e": {"Si145": 0.74, "H150": -0.1, "mean of all atoms": 0.04}, "homo_lumo_gap_eV": {"r²SCAN+rVV10": 8.06, "HSE06-D3(BJ)": 8.33}}, {"state": "the adsorbed complex", "is": "a minimum off the path, the lowest that was found with the gas whole, which may lie at another site", "energy_eV": -0.66, "lengths_Å": {"Si145–H150": 1.48, "H151–Si8": 1.74, "Si145–Si8": 3.11}, "stiff_vibrations_per_cm": [1438, 1444, 1870, 2242, 2264, 3024, 3107, 3122], "bonded_neighbours_Å": {"Si8": "H151 1.74, Si24 2.34, Si20 2.34, Sn7 2.71", "Si145": "H152 1.48, H150 1.48, H151 1.57, C146 1.85", "H150": "Si145 1.48", "H151": "Si145 1.57, Si8 1.74"}, "loewdin_charges_e": {"Si8": 0.17, "Si145": 0.86, "H150": -0.05, "H151": -0.1, "mean of all atoms": 0.04}, "gap_eV": {"r²SCAN+rVV10": 0.63, "HSE06-D3(BJ)": 1.01}, "dipole_e_Å": 0.26, "other_bonds_since_the_reactants": "Si8–H151 formed"}, {"state": "the path's start", "is": "a minimum", "energy_eV": -0.53, "lengths_Å": {"Si145–Si12": 3.79, "H150–Si11": 1.77, "Si145–H150": 1.56}}, {"state": "the saddle", "is": "a saddle", "energy_eV": -0.27, "lengths_Å": {"Si145–Si12": 2.8, "H150–Si11": 1.6, "Si145–H150": 1.74}, "angles_deg": {"H150–Si145–Si12": 80, "Si145–H150–Si11": 117}, "imaginary_wavenumber_per_cm": 144, "stiff_vibrations_per_cm": [1432, 1447, 1728, 2123, 2199, 3016, 3094, 3131], "bonded_neighbours_Å": {"Si11": "H150 1.60, Si23 2.34, Si27 2.34, Si12 2.39, Si145 2.85", "Si12": "Si28 2.37, Si24 2.37, Si11 2.39, Si145 2.80", "Si145": "H151 1.48, H152 1.50, H150 1.74, C146 1.86, Si12 2.80, Si11 2.85", "H150": "Si11 1.60, Si145 1.74"}, "loewdin_charges_e": {"Si11": 0.22, "Si12": -0.18, "Si145": 0.8, "H150": -0.06, "mean of all atoms": 0.04}, "gap_eV": {"r²SCAN+rVV10": 0.63, "HSE06-D3(BJ)": 1.01}, "dipole_e_Å": 0.06}, {"state": "the path's end", "is": "a minimum", "energy_eV": -2.28, "lengths_Å": {"Si145–Si12": 2.34, "H150–Si11": 1.49, "Si145–H150": 4.06}, "stiff_vibrations_per_cm": [1447, 1450, 2148, 2163, 2192, 3021, 3100, 3111], "bonded_neighbours_Å": {"Si11": "H150 1.49, Si23 2.35, Si27 2.35, Si12 2.41", "Si12": "Si145 2.34, Si28 2.36, Si24 2.36, Si11 2.41", "Si145": "H152 1.49, H151 1.49, C146 1.87, Si12 2.34", "H150": "Si11 1.49"}, "loewdin_charges_e": {"Si11": 0.16, "Si12": 0.01, "Si145": 0.62, "H150": -0.05, "mean of all atoms": 0.04}, "gap_eV": {"r²SCAN+rVV10": 0.65, "HSE06-D3(BJ)": 1.03}, "dipole_e_Å": -0.08}]}, "structures": {"about": "Positions in Å of the reacting groups and the atoms that hold them, with the vacuum along +z. The slab is periodic in its plane, so two bonded atoms may be printed a cell apart. The minima and saddles are r²SCAN+rVV10's.", "the path's start": "Si11 8.60 7.71 14.68; Si12 10.92 7.69 15.28; Si23 7.77 5.70 13.81; Si24 11.45 5.87 13.81; Si27 7.81 9.72 13.77; Si28 11.42 9.50 13.80; Si145 8.03 7.61 17.73; C146 8.90 9.10 18.39; H147 9.03 8.98 19.47; H148 9.89 9.20 17.94; H149 8.34 10.01 18.21; H150 7.73 7.83 16.21; H151 8.79 6.35 17.80; H152 6.65 7.44 18.25", "the saddle": "Si11 8.51 7.70 14.72; Si12 10.87 7.70 15.14; Si23 7.77 5.69 13.80; Si24 11.45 5.83 13.79; Si27 7.81 9.73 13.78; Si28 11.43 9.55 13.78; Si145 9.30 7.54 17.45; C146 10.17 9.03 18.15; H147 9.90 9.15 19.20; H148 11.25 8.94 18.04; H149 9.86 9.93 17.62; H150 8.06 7.72 16.25; H151 9.90 6.18 17.52; H152 8.04 7.41 18.26", "the path's end": "Si11 8.37 7.71 14.97; Si12 10.78 7.69 15.00; Si23 7.78 5.74 13.82; Si24 11.45 5.80 13.74; Si27 7.81 9.67 13.80; Si28 11.42 9.57 13.73; Si145 11.87 7.77 17.06; C146 11.75 9.48 17.82; H147 12.25 9.51 18.79; H148 12.24 10.22 17.17; H149 10.71 9.78 17.96; H150 7.87 7.71 16.37; H151 13.30 7.42 16.79; H152 11.31 6.73 17.96"}, "run_times": ["relaxations with the learned potential PET-MAD and D3(BJ) (144 atoms): 76 s on 8 vCPUs (AMD EPYC).", "r²SCAN+rVV10 relaxation in our DFT code, with the learned potential PET-MAD choosing the steps, 5 runs (144 to 152 atoms): 96 to 183 s each on 16 vCPUs (AMD EPYC, Intel Xeon).", "r²SCAN+rVV10 single point in our DFT code, with a search for lower electronic states, 8 runs (144 to 152 atoms): 183 to 307 s each on 16 vCPUs (AMD EPYC).", "search for the step's paths with the learned potential PET-MAD and D3(BJ), 2 runs (152 to 166 atoms): 3,249 to 3,394 s each on 16 vCPUs (AMD EPYC, Intel Xeon).", "r²SCAN+rVV10 relaxation of a molecule in our DFT code, with the learned potential PET-MAD choosing the steps (8 atoms): 19 s on 8 vCPUs (AMD EPYC).", "r²SCAN+rVV10 single point of a molecule in our DFT code, with a search for lower electronic states (8 atoms): 18 s on 8 vCPUs (AMD EPYC).", "r²SCAN+rVV10 search for saddles and their ends in our DFT code, with the learned potential PET-MAD choosing the steps (152 atoms): 1,472 s on 16 vCPUs (Intel Xeon).", "rev-vdW-DF2 single point of a molecule in our DFT code, with a search for lower electronic states (8 atoms): 14 s on 8 vCPUs (AMD EPYC).", "RPBE single point of a molecule in our DFT code, with a search for lower electronic states (8 atoms): 9 s on 8 vCPUs (AMD EPYC).", "HSE06-D3(BJ) single point of a molecule in our DFT code, with a search for lower electronic states (8 atoms): 14 s on 8 vCPUs (AMD EPYC).", "rev-vdW-DF2 single point in our DFT code, with a search for lower electronic states (144 atoms): 139 s on 16 vCPUs (AMD EPYC).", "RPBE single point in our DFT code, with a search for lower electronic states (144 atoms): 80 s on 16 vCPUs (AMD EPYC).", "HSE06-D3(BJ) single point in our DFT code, with a search for lower electronic states (144 atoms): 24 s on one H200.", "rev-vdW-DF2 single points on 3 structures in our DFT code, with a search for lower electronic states (152 atoms): 367 s on 16 vCPUs (AMD EPYC).", "RPBE single points on 3 structures in our DFT code, with a search for lower electronic states (152 atoms): 252 s on 16 vCPUs (AMD EPYC).", "HSE06-D3(BJ) single points on 3 structures in our DFT code, with a search for lower electronic states (152 atoms): 101 s on one H200.", "r²SCAN+rVV10 force constants by finite differences in our DFT code, 4 runs (144 to 152 atoms): 632 to 1,468 s each on 16 vCPUs (AMD EPYC, Intel Xeon).", "r²SCAN+rVV10 force constants by finite differences in our DFT code (8 atoms): 98 s on 8 vCPUs (AMD EPYC)."]}